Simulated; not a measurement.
{"formula": "BaS3", "space_group": "P-42_1m", "property": "point defect", "of": {"defect": "P on S's site", "site": ["S", "2c", 0, 0.5, 0.2069]}, "method": {"name": "DD-RSH-CAM supercell at one k-point, with the atoms held where r²SCAN+rVV10 left them after a search in PBEsol, and corrected for its size", "program": "VASP 6.6.1, with our DFT code for the band gap and the permittivities, and pydefect 0.10.1 for the correction", "known_error": "Four deep acceptors' levels were 0.4 to 1.2 eV deeper than measured."}, "notes": ["Charges from +1 to −1 were calculated, in a supercell of 48 atoms whose images lie 9.7 Å apart. There, at one mean-value k-point, away from Γ, VASP relaxed eleven defect structures with PBEsol, and then, with r²SCAN+rVV10, the best at each charge that the defect held. A relaxation stops, often at its first step in the second functional, once it is predicted to gain under 4 meV more in the first or 8 meV in the second, and that gain is counted. One that runs out of steps may have up to 50 meV left. The size correction (after Kumagai and Oba) uses a static permittivity of 10.1 to 11.8 by axis. Of two sites it is on the one that is lowest at a charge of −1, by 1.38 eV in PBEsol. Its other charges were started only there, and on another site its levels may differ.", "VASP then ran DD-RSH-CAM on four of the defect's structures and on the perfect cell, with the atoms held. Those are the states that were stable in r²SCAN or might become so, and the hybrid hasn't tested any other charge. The valence-band top is the perfect cell's highest level, moved by r²SCAN's step from its k-point to the true top, and the gap of 2.9 eV is DD-RSH-CAM's by our DFT code. DD-RSH-CAM's share of exact exchange falls from 100% at short range to 18% at long range, which is the inverse of the crystal's electronic permittivity, and is half way between at 0.4 Å.", "Only the nearest neighbours are listed, so longer bonds may be left out.", "The remaining notes are on the crystal's structure and ground state.", "The gap in r²SCAN+rVV10 is typically 20 to 30% too narrow, by our tests."], "caution": "Some of these results are doubtful; see the notes after them.", "values": {"host_band_gap_eV": 2.93, "stable_charges": [1, 0, -1], "transition_levels": [{"charges": "+1/0", "above_valence_band_eV": 0.84, "below_conduction_band_eV": 2.08}, {"charges": "0/-1", "above_valence_band_eV": 1.29, "below_conduction_band_eV": 1.63}]}, "structure": {"cell": {"a": 6.874, "c": 4.16}, "sites": [["Ba", "2a", 0, 0, 0], ["S", "2c", 0, 0.5, 0.2069], ["S", "4e", 0.1797, 0.6797, 0.4775]], "relaxed_in": "r²SCAN+rVV10", "starting_structure": "a calculated one from the Materials Project"}, "ground_state": {"method": "r²SCAN+rVV10", "program": "our DFT code", "energy_above_hull_meV_per_atom": 0, "magnetic_order": "none"}, "notes_on_the_results": {"notes": ["As the Fermi level rises through the gap, the defect's charge goes from +1 to 0, then −1. (+1/0) lies 0.84 eV above the valence-band top and 2.08 eV below the conduction-band bottom. (0/−1) lies 1.29 eV above the valence-band top and 1.63 eV below the conduction-band bottom.", "Counting from the valence-band top, the study from r²SCAN+rVV10's energies, in HSE06's gap of 2.5 eV, has (+1/0) at 0.62 eV; (0/−1) at 1.05 eV. That puts (+1/0) 1.85 eV and (0/−1) 1.42 eV below HSE06's conduction-band bottom.", "At a charge of −1, it has 3 S at 2.09 to 2.14 Å, where S had 2 S at 2.08 Å, and lies 0.6 Å off the site. At a charge of 0, with one unpaired electron and 71% of the atoms' spin on two S and one P, it has 3 S at 2.06 to 2.13 Å, where S had 2 S at 2.08 Å, and lies 0.8 Å off the site. At a charge of +1, it has 3 S at 2.01 to 2.14 Å, where S had 2 S at 2.08 Å, and lies 1.1 Å off the site.", "At a charge of −1, DD-RSH-CAM leaves a force of 0.8 eV/Å, net of any in the perfect cell, on an atom, so that state might gain up to some tenths of an eV by relaxing.", "The remaining notes are on the crystal's structure and ground state.", "Learned potentials relaxed some other structures of this formula and put them higher, and DFT didn't calculate them, so one may still be lower."]}, "run_times": {"this_property": ["Our DFT code, r²SCAN DFPT permittivity and Born charges with their ground state (8 atoms, 72 k-points, further k-points of its own for the field's response): 54 s on 4 vCPUs (Intel Xeon).", "Our DFT code, RPA@r²SCAN dielectric matrix at one q-point with its ground state (8 atoms, 2 k-points, 820 empty bands, 150 eV screening cutoff): 9 s on 16 vCPUs (AMD EPYC).", "Our DFT code, DD-RSH-CAM single point (8 atoms, 54 k-points): 30 s on 16 vCPUs (AMD EPYC).", "Our DFT code, DD-RSH-CAM's screened stand-in single point with band energies (8 atoms, 54 k-points, bands at 1 k-point): 41 s on 16 vCPUs (AMD EPYC).", "Our DFT code, r²SCAN single point, 2 runs (8 atoms): 5 s (48 k-points) and 9 s (192 k-points) on 4 vCPUs (AMD EPYC).", "Our DFT code, r²SCAN single point with band energies, 4 runs (8 atoms): from 6 s (48 k-points, bands at 5 k-points) to 11 s (48 k-points, bands at 54 k-points) on 4 vCPUs (AMD EPYC), summing to 32 s.", "Our DFT code, HSE06 single point with band energies (8 atoms, 54 k-points, bands at 1 k-point): 25 s on 16 vCPUs (AMD EPYC).", "Our DFT code, r²SCAN DFPT Γ-point phonons, permittivity and Born charges with their ground state (8 atoms, 72 k-points, further k-points of its own for the field's response): 16 s on 16 vCPUs (AMD EPYC).", "pydefect, finite-size charge corrections, 26 runs: 2 to 4 s each on 4 vCPUs, summing to 65 s.", "Its runs, timed or not, include those on the perfect crystal, and the semilocal search for the defect's structures."]}}